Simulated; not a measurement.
{"formula": "Tb5Sb3", "space_group": "P6_3/mcm", "property": "Bader charges", "method": {"name": "r²SCAN+rVV10, with Bader's analysis of the density", "program": "our DFT code", "known_error": "In our tests on ten compounds of lanthanides with 4f in the core, our DFT code's charge on the lanthanide was 0.03 to 0.08 e higher than VASP's, and no other element's differed by more."}, "notes": ["A Bader charge is not an oxidation state: in a salt it's usually smaller, and in an alloy it also counts how the atoms share the space.", "Our own script averages the atoms' charges, and gives any maximum of the density on a bond between two like atoms of a non-metal or metalloid to those atoms.", "Electrons between the atoms, as in an electride, count as an atom's unless the density has a maximum there.", "The values leave out spin–orbit coupling.", "The remaining notes are on the crystal's structure and ground state.", "Tb is calculated as trivalent, with its 4f electrons held in the core, so their moment and levels are left out. Its PAW file is pslibrary's, regenerated with an added f projector that was set by agreement with VASP.", "The ground state's values with spin–orbit coupling are our DFT code's without it, plus the changes that VASP finds in r²SCAN, since our DFT code can't add it with our PAW files that hold 4f electrons in the core."], "caution": "The crystal's structure or ground state is in some doubt; see the notes after the results.", "structure": {"cell": {"a": 8.967, "c": 6.272}, "sites": [["Tb", "4d", "1/3", "2/3", 0], ["Tb", "6g", 0.2483, 0, 0.25], ["Sb", "6g", 0.6128, 0, 0.25]], "relaxed_in": "r²SCAN+rVV10", "starting_structure": "a calculated one from the Materials Project"}, "values": {"mean_charges_e": {"Tb": 1.14, "Sb": -1.89}, "mean_basin_volumes_Å3": {"Tb": 21.7, "Sb": 36.7}}, "ground_state": {"method": "r²SCAN+rVV10", "program": "our DFT code", "energy_above_hull_meV_per_atom": 0, "magnetic_order_without_4f_moments": "antiferromagnetic", "kind_of_order_is_decided_in_this_method": false}, "notes_on_the_results": {"notes": ["The remaining notes are on the crystal's structure and ground state.", "Learned potentials relaxed some other structures of this formula and put them higher, and DFT didn't calculate them, so one may still be lower.", "The magnetic order is undecided, since the lowest states are too close to rank with confidence. DFT often gives a metal weak moments, outside its 4f shells, that the real one lacks, so this one's may not be real."]}, "run_times": {"this_property": ["Our DFT code, r²SCAN+rVV10 single point with Bader charges, 2 runs (16 atoms, 288 k-points, spin-polarised): 2.0 min each on 16 vCPUs (AMD EPYC)."]}}